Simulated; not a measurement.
{"formula": "AgZn2AlTe4", "space_group": "I-42m", "property": "point defect", "of": {"defect": "Zn on Al's site"}, "method": {"name": "r²SCAN+rVV10 supercell at one k-point, searched from several starting structures in PBEsol, corrected for its size, and set against HSE06's band edges", "program": "VASP 6.6.1, with our DFT code for the band edges and the permittivity, and pydefect 0.10.1 for the correction", "known_error": "This sort of defect wasn't checked systematically, but donors' levels deeper than 0.1 eV were 0.4 eV from measured ones on average, and anion vacancies' 0.6 eV; formation energies were 0.5 eV off for Schottky and Frenkel pairs, nearly all in halides, and a like calculation of neutral oxygen vacancies was 0.8 eV off."}, "notes": ["Charges from +1 to −1 were calculated, in a supercell of 48 atoms whose images lie 11.5 Å apart. There, at one mean-value k-point, away from Γ, VASP relaxed six defect structures with PBEsol, and then, with r²SCAN+rVV10, the best at each charge that the defect held. A relaxation stops, often at its first step in the second functional, once it is predicted to gain under 4 meV more in the first or 8 meV in the second, and that gain is counted. One that runs out of steps may have up to 50 meV left. The size correction (after Kumagai and Oba) uses a static permittivity of 10.0 to 10.1 by axis.", "Only the nearest neighbours are listed, so longer bonds may be left out.", "The remaining notes are on the crystal's structure and ground state.", "r²SCAN+rVV10 puts Cu's and Ag's filled d levels too high, so such a compound's gap is typically 0.6 to 1.1 eV too narrow, and can close.", "With spin–orbit coupling a gap in r²SCAN+rVV10 is usually too narrow, so it needn't be nearer the real one than the gap without."], "structure": {"cell": {"a": 6.202, "c": 12.129}, "sites": [["Ag", "2a", 0, 0, 0], ["Zn", "4d", 0, 0.5, 0.25], ["Al", "2b", 0, 0, 0.5], ["Te", "8i", 0.2406, 0.2406, 0.3719]], "relaxed_in": "r²SCAN+rVV10", "starting_structure": "a calculated one, made by putting other elements into a structure from the Materials Project or the Crystallography Open Database and relaxing it with the learned potential PET-OMat"}, "values": {"host_band_gap_eV": 2.08, "stable_charges": [0, -1], "transition_levels": [{"charges": "0/-1", "above_valence_band_eV": 0.05, "below_conduction_band_eV": 2.03, "kind": "shallow acceptor"}], "formation_energy_with_fermi_level_at_valence_band_top_eV": {"0": 0.88, "-1": 0.93}, "formation_energy_with_fermi_level_in_mid_gap_eV": -0.11, "growth_for_these_energies": {"favours_the_defect": "most", "chemical_potentials_from_elements_at_0_K_eV": {"Zn": -1.07, "Al": -1.47}, "in_equilibrium_with": ["the phases into which the crystal would decompose, in its place", "elemental Te", "solid ZnTe from the Materials Project", "solid Ag₂Te from the Materials Project"]}, "opposite_growth": {"chemical_potentials_from_elements_at_0_K_eV": {"Zn": -0.68, "Al": -0.82}, "in_equilibrium_with": ["the phases into which the crystal would decompose, in its place", "elemental Ag", "solid ZnAl₂Te₄ from the Materials Project"], "adds_to_formation_energy_eV": 0.26}}, "ground_state": {"method": "r²SCAN+rVV10", "program": "our DFT code", "energy_above_hull_meV_per_atom": 5, "magnetic_order": "none"}, "notes_on_the_results": {"notes": ["Aligned by the mean electrostatic potential, HSE06's valence-band top lies 0.29 eV below r²SCAN+rVV10's, and its conduction-band bottom 0.18 eV above r²SCAN+rVV10's, whose gap is 1.61 eV with the supercell's settings. These values leave out spin–orbit coupling, which narrows the ground state's gap by 0.22 eV. Unless it is said below, a deep level stays put while those edges move, so its depth changes by that edge's shift.", "The level (0/−1) is shallow: no deeper state of its hole was found by a search that began in PBEsol, and a hydrogen-like model with a calculated band mass of 0.39 free-electron masses binds it by roughly 0.052 eV.", "At a charge of −1, it has 4 Te at 2.60 Å, where Al had 4 Te at 2.62 Å.", "These energies put the crystal 5 meV per atom above its competing phases of other formulas, which is within the functional's error, so it is taken as level with them, which narrows the chemical potentials' range or fixes them.", "With the Fermi level less than 1.15 eV below the conduction-band bottom its energy is below zero, so it would form until it had pushed the Fermi level back."]}, "run_times": {"this_property": ["Our DFT code, r²SCAN single point, 2 runs (8 atoms): 8 s (36 k-points) and 14 s (200 k-points) on 4 vCPUs (Intel Xeon 6975P-C).", "Our DFT code, r²SCAN single point with band energies, 3 runs (8 atoms): from 8 s (36 k-points, bands at 13 k-points) to 22 s (36 k-points, bands at 49 k-points) on 4 vCPUs, summing to 38 s.", "Our DFT code, HSE06 single point with band energies (8 atoms, 75 k-points, bands at 2 k-points): 61 s on 16 vCPUs (Intel Xeon).", "Our DFT code, r²SCAN DFPT Γ-point phonons, permittivity and Born charges with their ground state (8 atoms, 75 k-points, 7×7×7 k-mesh for the density and further k-points of its own for the field's response): 3.4 min on 4 vCPUs (Intel Xeon 6975P-C).", "pydefect, finite-size charge corrections, 5 runs: 2 s each on 4 vCPUs (Intel Xeon), summing to 10 s.", "Its runs, timed or not, include those on the perfect crystal, and any on an element, but not those behind its hull of competing phases."]}}